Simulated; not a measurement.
{"material": "amorphous Si₇₅C₁₇O₈ at 2.451 g/cm³", "family": "covalent amorphous films", "design": {"base": "Si", "second": "C", "second_percent": 17, "third": "O", "third_percent": 8, "fourth": null, "fourth_percent": 0, "packing": 101}, "nominal_atomic_percent": {"C": 17.0, "O": 8.0, "Si": 75.0}, "method": "One cell of this glass, which learned potentials quenched from the melt and DFT then relaxed. One cell's values scatter about the glass's. Springs hindered gas molecules from forming while it was hot, and O from bonding to C or H. The density is an input. So fast a quench leaves far more dangling bonds than a real film has, and the composition may really crystallise or unmix. VASP then calculated the cells in r²SCAN+rVV10 at one k-point, without spin. A cell counts as relaxed if no force is over 0.15 eV/Å. A learned potential proposes how the ions follow a strain or a field, and directions in which it slides are pinned. That can leave one cell's modulus a fifth too high. The moduli are Voigt's averages, an upper bound. Neighbours are counted within 0.4 Å of the sum of their covalent radii but not across four-membered rings, and their means are over the atoms other than hydrogen. The mean bond length averages each kind of bond's median, and leaves out bonds to hydrogen. The formation energy is from the elements' crystals and molecules, whose runs had their own cutoff and k-meshes, with no correction. The electrons' responses are plain r²SCAN's. The spectrum is of independent electrons on a finer mesh, with the empty bands raised by HSE06's shift. The index is at 633 nm, from ε∞ in a finite field, with that spectrum's dispersion. A defect's absorption can pull a cell's index below √ε∞.", "check_against_measurements": {"summary": "Against measurements on deposited films, at their measured densities, this method's mean error, and its root-mean-square error in a change, were: Young's modulus 15% high and 31% (9 cases, and 4 with no value); index 31% high and 76% (10 cases, and 7 with no value); dielectric constant κ 4% low and 23% (13 cases, and 1 with no value). Over amorphous materials of all sorts, they were 1% high and 2% for 50 bond lengths, and 1% high and 13% for 53 coordination numbers. The index did no better than predicting no change. No formation energy or thermal conductivity was compared.", "properties": {"Young's modulus": {"bar": "missed, with an error in a change of 31%, against a bar of 22% and 143% for predicting no change", "least_change_taken_as_resolved": "37%"}, "dielectric constant κ": {"bar": "missed, with an error in a change of 23%, against a bar of 15% and 40% for predicting no change", "least_change_taken_as_resolved": "27%"}, "mean bond length": {"bar": "missed, with an error in a change of 2.7% among films, against a bar of 2% and 22% for predicting no change", "least_change_taken_as_resolved": "4%"}, "mean coordination number": {"bar": "missed, with an error in a change of 13% (15% among films), against a bar of 10% and 69% for predicting no change", "least_change_taken_as_resolved": "17%"}}, "failed": {"refractive index": "an error in a change of 76%, against a bar of 3.5% and 18% for predicting no change"}}, "atoms_in_the_cell": {"C": 17, "O": 8, "Si": 75}, "density_g_per_cm3": 2.451, "youngs_modulus_gpa": 135.338, "mean_coordination": 3.72, "mean_bond_length_angstrom": 2.144, "formation_energy_ev_per_atom": -0.084, "pressure_gpa": -2.114, "bulk_modulus_gpa": 80.636, "shear_modulus_gpa": 55.454, "hse06_gap_between_levels_at_gamma_ev": 0.263, "failures": ["It gave no response to a field. Its gap in r²SCAN is under 0.25 eV, which is too narrow for a finite field."], "structure_from_the_learned_potential": {"cubic_cell_side_angstrom": 11.822, "positions_angstrom": {"C": [[4.679, 11.49, 9.636], [9.126, 0.722, 9.771], [8.923, 4.746, 9.718], [4.681, 7.799, 5.993], [1.895, 10.096, 8.374], [6.996, 0.06, 7.674], [8.566, 9.723, 1.208], [6.407, 2.413, 9.666], [6.824, 9.115, 3.744], [11.038, 7.241, 9.763], [7.017, 6.893, 1.606], [8.875, 7.278, 11.231], [6.667, 0.39, 0.068], [8.759, 2.503, 0.051], [6.016, 7.242, 10.261], [8.403, 7.732, 8.227], [7.418, 9.936, 10.074]], "O": [[5.097, 5.001, 1.656], [4.603, 1.617, 7.462], [3.564, 8.8, 10.17], [4.145, 9.585, 3.956], [4.711, 7.113, 3.273], [7.066, 4.943, 11.509], [5.325, 9.615, 0.008], [4.29, 7.325, 0.658]], "Si": [[8.381, 1.879, 1.777], [4.757, 2.95, 10.503], [10.759, 9.162, 9.879], [2.493, 5.007, 5.364], [0.414, 6.589, 8.519], [11.222, 9.581, 6.26], [1.166, 8.617, 4.799], [4.449, 0.666, 2.753], [2.348, 1.67, 2.161], [10.253, 3.843, 8.778], [9.253, 6.644, 9.522], [8.286, 5.478, 2.212], [5.157, 8.355, 4.245], [4.27, 11.108, 4.631], [1.65, 4.93, 9.609], [7.172, 3.445, 6.663], [6.843, 8.444, 9.042], [7.874, 8.357, 2.39], [3.153, 11.725, 0.886], [0.272, 7.111, 3.13], [9.32, 2.574, 3.769], [0.813, 10.613, 9.912], [5.997, 1.738, 1.426], [0.059, 8.485, 1.266], [4.719, 8.226, 11.181], [4.783, 3.245, 7.059], [9.75, 6.966, 3.336], [2.216, 3.867, 1.458], [1.225, 10.419, 0.407], [9.863, 1.626, 8.222], [1.794, 11.0, 4.758], [8.789, 9.17, 11.244], [7.895, 7.2, 6.495], [1.23, 4.893, 3.361], [5.674, 6.273, 6.55], [11.118, 5.126, 6.998], [1.498, 8.401, 7.561], [1.33, 1.165, 9.737], [2.835, 7.337, 6.0], [9.534, 9.288, 7.92], [5.597, 5.857, 8.956], [6.244, 10.735, 6.365], [8.634, 4.335, 11.64], [8.56, 0.494, 4.633], [7.225, 4.111, 8.93], [0.589, 0.815, 3.322], [7.751, 11.433, 1.419], [3.556, 0.883, 10.613], [8.288, 11.08, 8.861], [11.337, 0.068, 1.244], [0.412, 1.47, 7.613], [5.963, 10.827, 10.897], [3.692, 9.96, 8.933], [10.227, 10.004, 2.091], [10.227, 1.443, 11.258], [4.797, 4.45, 5.11], [11.659, 2.937, 4.084], [5.158, 9.002, 7.399], [9.447, 5.882, 5.421], [7.855, 9.279, 5.305], [6.733, 11.048, 3.481], [7.952, 4.325, 4.515], [7.651, 1.521, 10.732], [3.824, 4.377, 8.964], [5.644, 0.946, 8.566], [9.822, 10.335, 4.478], [0.664, 4.825, 11.74], [10.847, 6.879, 11.601], [0.036, 3.033, 10.383], [0.753, 3.454, 6.217], [8.076, 1.288, 6.738], [5.221, 6.596, 1.824], [1.03, 11.135, 6.964], [4.546, 3.662, 0.887], [7.214, 6.608, 11.608]]}}, "structure_relaxed_by_dft": {"cubic_cell_side_angstrom": 11.822, "positions_angstrom": {"C": [[4.693, 11.489, 9.624], [9.147, 0.724, 9.755], [8.933, 4.745, 9.748], [4.681, 7.802, 5.989], [1.915, 10.115, 8.395], [7.016, 0.071, 7.672], [8.548, 9.732, 1.219], [6.398, 2.42, 9.678], [6.8, 9.125, 3.743], [11.024, 7.256, 9.762], [6.987, 6.894, 1.598], [8.858, 7.28, 11.236], [6.663, 0.394, 0.07], [8.776, 2.502, 0.069], [6.009, 7.239, 10.248], [8.394, 7.723, 8.23], [7.419, 9.941, 10.077]], "O": [[5.047, 5.006, 1.685], [4.604, 1.624, 7.455], [3.564, 8.808, 10.168], [4.127, 9.628, 3.971], [4.665, 7.147, 3.253], [7.02, 4.927, 11.499], [5.343, 9.6, 0.007], [4.261, 7.316, 0.64]], "Si": [[8.4, 1.861, 1.787], [4.741, 2.944, 10.528], [10.747, 9.195, 9.865], [2.498, 4.996, 5.364], [0.405, 6.617, 8.516], [11.267, 9.505, 6.256], [1.193, 8.58, 4.721], [4.436, 0.68, 2.732], [2.347, 1.687, 2.15], [10.253, 3.851, 8.77], [9.246, 6.646, 9.525], [8.274, 5.479, 2.179], [5.13, 8.375, 4.232], [4.279, 11.15, 4.645], [1.724, 5.087, 9.653], [7.202, 3.438, 6.675], [6.842, 8.452, 9.046], [7.834, 8.363, 2.381], [3.147, 11.727, 0.898], [0.265, 7.085, 3.1], [9.338, 2.557, 3.777], [0.819, 10.621, 9.929], [6.014, 1.748, 1.44], [0.059, 8.476, 1.258], [4.714, 8.217, 11.175], [4.831, 3.245, 7.038], [9.735, 6.964, 3.315], [2.21, 3.876, 1.467], [1.254, 10.395, 0.415], [9.888, 1.645, 8.212], [1.768, 10.971, 4.757], [8.775, 9.178, 11.245], [7.891, 7.185, 6.495], [1.204, 4.887, 3.378], [5.676, 6.265, 6.539], [11.123, 5.14, 6.987], [1.497, 8.426, 7.58], [1.343, 1.164, 9.737], [2.815, 7.355, 5.985], [9.531, 9.272, 7.904], [5.585, 5.851, 8.954], [6.267, 10.756, 6.356], [8.596, 4.329, 11.653], [8.623, 0.456, 4.641], [7.223, 4.103, 8.93], [0.597, 0.793, 3.326], [7.732, 11.441, 1.442], [3.564, 0.855, 10.622], [8.289, 11.068, 8.851], [11.34, 0.035, 1.244], [0.434, 1.448, 7.611], [5.968, 10.826, 10.898], [3.712, 9.974, 8.934], [10.217, 9.979, 2.1], [10.233, 1.447, 11.263], [4.792, 4.444, 5.074], [11.666, 2.925, 4.102], [5.169, 9.022, 7.388], [9.451, 5.883, 5.408], [7.85, 9.255, 5.313], [6.742, 11.085, 3.524], [7.948, 4.308, 4.528], [7.656, 1.531, 10.732], [3.823, 4.35, 8.959], [5.651, 0.949, 8.56], [9.842, 10.282, 4.486], [0.642, 4.814, 11.743], [10.831, 6.907, 11.59], [0.021, 3.029, 10.383], [0.775, 3.448, 6.226], [8.117, 1.282, 6.729], [5.195, 6.604, 1.819], [1.023, 11.113, 6.969], [4.558, 3.646, 0.92], [7.193, 6.604, 11.604]]}}, "run_times": ["melt and quenches on learned NEPs in LAMMPS, and an anneal on PET-MAD-S 1.6, 6 runs (100 atoms): 2,476 to 4,630 s each on 4 vCPUs (AMD EPYC, Intel Xeon).", "r²SCAN+rVV10 relaxation in VASP, 6 runs (100 atoms): 563 to 1,652 s each on 16 vCPUs (AMD EPYC, Intel Xeon).", "r²SCAN response to a field in VASP (100 atoms): 3,682 s on 16 vCPUs (AMD EPYC).", "r²SCAN+rVV10 force constants in VASP (100 atoms): 1,286 s on 16 vCPUs (AMD EPYC).", "r²SCAN+rVV10 elastic constants in VASP, 6 runs (100 atoms): 748 to 1,515 s each on 16 vCPUs (AMD EPYC, Intel Xeon).", "HSE06 levels in VASP, 4 runs (100 atoms): 92 to 133 s each on 16 vCPUs (AMD EPYC, Intel Xeon).", "r²SCAN optical spectrum in VASP, 4 runs (100 atoms): 432 to 714 s each on 16 vCPUs (AMD EPYC, Intel Xeon).", "r²SCAN response to a field in VASP, with no result, 3 runs: 78 to 145 s each on 16 vCPUs (AMD EPYC)."]}